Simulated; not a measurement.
{"formula": "In2TeS4", "space_group": "I4/m", "property": "phonon spectrum", "method": {"name": "harmonic phonons by finite displacements in r²SCAN+rVV10", "program": "The DFT code for the forces and phonopy 4.13 for the interpolation, with our own scripts for the force constants and sums", "known_error": "In our tests of r²SCAN on insulators without moments, the highest optical frequency at Γ, without any longitudinal shift, was typically 1.3% from the measured one (91 crystals) and the entropy at 298 K 1.2% (62), with nine in ten within about 6 and 4%, but one soft polar mode was 30% too low."}, "notes": ["The force constants are from frozen waves at 4 distinct wavevectors, on a superlattice that is at least 12 Å across.", "The LO–TO splitting is from Born charges and ε∞ found by perturbation theory with r²SCAN.", "The sums over the modes are given whether or not the crystal survives to each temperature, and leave out anharmonicity and thermal expansion.", "An instability between the calculated wavevectors could be missed, as could a weak one to a uniform strain.", "The Debye temperature is that of a Debye spectrum with the same mean frequency, and can lie far from the usual one, which rests on the sound waves.", "The dispersion's lines are in the reciprocal axes of the conventional cell, and run from Γ up to the wave that doubles the primitive cell. A point with * is interpolated, which is least sure for the lowest branches, and can make a real mode imaginary. At ζ = 0 the longitudinal modes have their shift for that direction.", "Wavevectors q are in the reciprocal axes of the conventional cell.", "The values leave out spin–orbit coupling.", "The remaining notes are on the crystal's structure and ground state.", "The gap in r²SCAN+rVV10 is typically 20 to 30% too narrow, by our tests."], "structure": {"cell": {"a": 7.276, "c": 6.757}, "sites": [["In", "4d", 0, 0.5, 0.25], ["Te", "2a", 0, 0, 0], ["S", "8h", 0.1811, 0.3242, 0]], "relaxed_in": "r²SCAN+rVV10", "starting_structure": "a calculated one from the Alexandria database"}, "values": {"has_imaginary_modes": false, "highest_frequency_cm-1": 359, "optical_frequencies_at_gamma_cm-1": [60, 60, 97, 97, 110, 150, 152, 152, 217, 217, 267, 270, 270, 277, 279, 279, 313, 359], "frequencies_at_zone_boundary_cm-1": {"q = (1/2, 0, 1/2)": [35, 49, 60, 66, 72, 89, 97, 112, 115, 152, 182, 213, 221, 265, 274, 276, 279, 300, 314, 321, 337], "q = (1/2, 1/2, 0)": [44, 49, 59, 60, 65, 75, 77, 106, 124, 183, 200, 221, 223, 259, 272, 273, 286, 300, 313, 322, 336], "q = (0, 0, 1)": [45, 45, 51, 51, 71, 89, 89, 98, 162, 162, 165, 200, 229, 257, 257, 284, 287, 298, 298, 324, 347]}, "dispersion_cm-1": {"(ζ, 0, 0)": {"ζ = 0": [0, 0, 0, 60, 60, 97, 98, 110, 150, 152, 216, 217, 217, 267, 270, 270, 277, 279, 313, 317, 359], "ζ = 1/4*": [22, 23, 39, 54, 63, 86, 94, 109, 142, 157, 202, 217, 227, 262, 270, 274, 279, 283, 314, 321, 355], "ζ = 1/2*": [39, 40, 47, 64, 67, 69, 84, 105, 141, 160, 195, 216, 230, 258, 266, 280, 282, 290, 314, 325, 345], "ζ = 3/4*": [45, 46, 51, 52, 70, 82, 85, 100, 152, 161, 183, 207, 230, 257, 260, 284, 285, 295, 303, 325, 345], "ζ = 1": [45, 45, 51, 51, 71, 89, 89, 98, 162, 162, 165, 200, 229, 257, 257, 284, 287, 298, 298, 324, 347]}, "(ζ, ζ, 0)": {"ζ = 0": [0, 0, 0, 60, 60, 97, 98, 110, 150, 152, 216, 217, 217, 267, 270, 270, 277, 279, 313, 317, 359], "ζ = 1/8*": [17, 22, 24, 58, 59, 93, 95, 110, 139, 165, 203, 218, 226, 265, 270, 273, 278, 281, 314, 317, 357], "ζ = 1/4*": [31, 40, 46, 55, 59, 83, 87, 109, 131, 179, 194, 219, 229, 262, 269, 275, 281, 287, 314, 319, 351], "ζ = 3/8*": [40, 51, 53, 59, 62, 77, 78, 107, 126, 184, 196, 221, 226, 260, 270, 274, 284, 295, 315, 320, 342], "ζ = 1/2": [44, 49, 59, 60, 65, 75, 77, 106, 124, 183, 200, 221, 223, 259, 272, 273, 286, 300, 313, 322, 336]}, "(0, 0, ζ)": {"ζ = 0": [0, 0, 0, 60, 60, 97, 97, 114, 150, 152, 152, 217, 217, 267, 270, 270, 279, 279, 313, 323, 359], "ζ = 1/4*": [12, 12, 52, 61, 61, 97, 97, 116, 137, 151, 151, 211, 217, 267, 267, 275, 283, 283, 308, 329, 354], "ζ = 1/2*": [25, 25, 60, 60, 86, 97, 97, 108, 131, 151, 151, 205, 218, 263, 263, 284, 289, 289, 299, 337, 341], "ζ = 3/4*": [36, 36, 56, 56, 81, 93, 93, 96, 154, 158, 158, 201, 224, 259, 259, 287, 290, 295, 295, 329, 344], "ζ = 1": [45, 45, 51, 51, 71, 89, 89, 98, 162, 162, 165, 200, 229, 257, 257, 284, 287, 298, 298, 324, 347]}}, "density_of_states": {"bin_width_cm-1": 20, "percent_of_modes": [0, 3, 12, 9, 9, 5, 3, 3, 4, 3, 6, 4, 1, 13, 9, 6, 6, 3]}, "mean_frequency_cm-1": 182, "mean_frequency_by_element_cm-1": {"In": 119, "Te": 97, "S": 235}, "debye_temperature_of_the_mean_frequency_K": 349, "widest_gap_cm-1": 25, "branch_groups": [{"branches": 13, "range_cm-1": [0, 231], "kinetic_energy_percent": {"S": 40, "In": 37, "Te": 23}}, {"branches": 8, "range_cm-1": [256, 359], "kinetic_energy_percent": {"S": 85, "In": 14}}], "zero_point_energy_meV_per_atom": 33.9, "vibrational_free_energy_meV_per_atom": {"50 K": 33, "100 K": 28, "200 K": 7, "298 K": -23, "600 K": -161, "1000 K": -401}, "vibrational_entropy_J_per_K_mol_atoms": {"50 K": 5.4, "100 K": 13.2, "200 K": 25.8, "298 K": 34.6, "600 K": 51.3, "1000 K": 63.9}, "isochoric_heat_capacity_J_per_K_mol_atoms": {"50 K": 8.0, "100 K": 14.7, "200 K": 21.0, "298 K": 23.0, "600 K": 24.4, "1000 K": 24.8}, "isochoric_specific_heat_at_298_K_J_per_g_K": 0.332, "mean_on_site_force_constant_N_per_m": {"In": 154, "Te": 89, "S": 117}, "rms_displacement_along_one_axis_at_298_K_Å": {"In": 0.129, "Te": 0.118, "S": 0.12}, "rms_displacement_along_one_axis_at_0_K_Å": {"In": 0.045, "Te": 0.042, "S": 0.055}, "rms_displacement_by_axis_at_298_K_Å": {"In": {"c": 0.09, "perpendicular to c": 0.145}, "Te": {"c": 0.102, "perpendicular to c": 0.125}, "S": {"c": 0.118, "perpendicular to c": 0.121}}}, "ground_state": {"method": "r²SCAN+rVV10", "program": "dft", "energy_above_hull_meV_per_atom": 48, "magnetic_order": "none"}, "notes_on_the_results": {"notes": ["The optical frequencies at Γ are without the shift of the longitudinal modes, which takes none above the highest.", "The zone's boundary is listed only where a wave doubles the cell. The softest mode there has 50% of its kinetic energy on In, 34% on Te and 15% on S, and moves the atoms mostly perpendicular to c. Te moves furthest."]}, "run_times": {"this_property": ["r²SCAN+rVV10 single point (7 atoms, 6×6×6 k-mesh): 10 s on 4 vCPUs (AMD EPYC).", "r²SCAN+rVV10 single point, 31 runs: from 10 s (7 atoms, 6×6×6 k-mesh) to 24 s (14 atoms, 108 k-points) on 16 vCPUs (AMD EPYC), summing to 8.5 min.", "r²SCAN DFPT permittivity and Born charges with their ground state (7 atoms, 96 k-points, further k-points of its own for the field's response): 15 s on 16 vCPUs (Intel Xeon).", "phonopy, phonon spectrum and thermal properties from given force constants (7 atoms): 3 s on 4 vCPUs (AMD EPYC).", "phonopy, phonon density of states from given force constants (7 atoms): 2 s on 4 vCPUs (AMD EPYC).", "phonopy, phonon dispersion from given force constants (7 atoms): 2 s on 4 vCPUs (AMD EPYC).", "Together these used 2.3 vCPU-hours."]}}